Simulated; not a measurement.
{"formula": "Mg3Ga2S6", "space_group": "R3", "property": "relaxed structure and formation energy", "method": {"name": "r²SCAN", "program": "dft", "known_error": "On compounds other than oxides and halides in our tests, it missed measured formation enthalpies by 0.06 eV per atom and volumes by 1.6% on average. Its competing phases and elements may have used any of our builds. Put on one zero, their energies agreed within 0.13 meV per atom in nine of ten, but about one magnetic run in fifty ended in another state."}, "notes": ["A learned potential took the relaxation's first steps, and DFT finished it. No distortion of lower symmetry was looked for, except any that an order of spins or orbitals brings, so the crystal may be unstable against one.", "The hull is built from a list of measured and predicted phases of these elements, in the same method. Most of those were relaxed by a learned potential and then loosely by DFT, which in a few left the potential's cell as it was.", "A label such as Ga1 counts that element's sites, in the structure's order.", "The formation energy is relative to hcp Mg, α-Ga and orthorhombic S₈.", "Our list of phases has no other structure of this formula, so none was compared.", "The gap in r²SCAN is typically 20 to 30% too narrow, by our tests."], "structure": {"cell": {"a": 6.847, "c": 18.776}, "sites": [["Mg", "9b", 0.0048, 0.3163, 0], ["Ga", "3a", 0, 0, 0.1697], ["Ga", "3a", 0, 0, 0.5062], ["S", "3a", 0, 0, 0.2916], ["S", "3a", 0, 0, 0.6289], ["S", "3a", 0, 0, 0.9505], ["S", "9b", 0.0366, 0.3352, 0.1314]], "relaxed_in": "r²SCAN", "before_relaxation": {"source": "a calculated one, made by putting other elements into a structure from the Materials Project or the Crystallography Open Database and relaxing it with the learned potential PET-OMat", "space_group": "R3", "cell": {"a": 6.865, "c": 19.098}, "sites": [["Mg", "9b", 0.0056, 0.3171, 0], ["Ga", "3a", 0, 0, 0.1684], ["Ga", "3a", 0, 0, 0.5049], ["S", "3a", 0, 0, 0.29], ["S", "3a", 0, 0, 0.6271], ["S", "3a", 0, 0, 0.951], ["S", "9b", 0.0292, 0.3354, 0.1307]]}}, "values": {"formation_energy_eV_per_atom": -1.245, "energy_above_hull_meV_per_atom": 54, "cohesive_energy_eV_per_atom": 3.84, "band_gap_eV": 2.57, "gap_is_direct": true, "least_direct_gap_eV": 2.57, "density_g_per_cm3": 2.64, "volume_Å3_per_atom": 23.1, "magnetic_order": "none", "dimensions_of_bonding": 3, "is_polar": true, "nearest_neighbours_Å": {"Ga–S": 2.29, "Mg–S": 2.34}, "neighbours": {"Mg": "4 S at 2.34 to 2.48 Å [MgS₄ tetrahedron, angles 105 to 114°]", "Ga1 and Ga2": "4 S at 2.29 to 2.30 Å [GaS₄ tetrahedron]", "S1 and S2": "1 Ga at 2.29 to 2.30 Å and 3 Mg at 2.46 to 2.48 Å", "S3": "3 Mg at 2.34 Å", "S4": "2 Ga at 2.30 Å and 1 Mg at 2.47 Å"}, "shortest_distances_of_other_pairs_Å": {"Mg–Mg": 3.72, "Mg–Ga": 3.84, "Ga–Ga": 3.95}, "lowest_mixture_of_other_formulas": [{"formula": "MgGa2S4", "space_group": "C2/c", "share_of_atoms": 0.636, "formation_energy_eV_per_atom": -1.083, "structure_is_from": "the Materials Project"}, {"formula": "MgS", "space_group": "Fm-3m", "share_of_atoms": 0.364, "formation_energy_eV_per_atom": -1.677, "structure_is_from": "the Materials Project"}], "energy_above_that_mixture_meV_per_atom": 54}, "notes_on_the_results": {"notes": ["Through its 4 S, Mg shares corners with 6 Mg (Mg–S–Mg 105 to 112°) and 4 Ga. Through its 4 S, each Ga shares corners with 6 Mg and 3 Ga (Ga–S–Ga 119°).", "No moments survive from a start with parallel spins.", "The band gap is direct, at Γ. The valence bands are as high at a point near k = (0.16, 0.06, 0), to within 0.01 eV. Here k is in the reciprocal axes of the conventional cell."]}, "run_times": {"relaxation_and_ground_state": ["The learned potential PET-MAD, first guess at the structure, which DFT may not use (11 atoms): 11 s on 4 vCPUs (AMD EPYC).", "r²SCAN single point, 2 runs (11 atoms): 13 s (50 k-points, spin-polarised) and 19 s (196 k-points) on 4 vCPUs (AMD EPYC).", "r²SCAN relaxation (11 atoms, 50 k-points, 6 steps): 15 s on 4 vCPUs (AMD EPYC).", "r²SCAN single point with band energies, 2 runs (11 atoms, 50 k-points): 8 s (bands at 4 k-points) and 15 s (bands at 40 k-points) on 4 vCPUs (AMD EPYC).", "Together these used 5.4 vCPU-minutes."]}}